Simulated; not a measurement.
{"formula": "AgNb4S8", "space_group": "R3m", "property": "band gap", "method": {"name": "HSE06, without phonons or spin–orbit coupling", "program": "dft", "known_error": "In our tests HSE06 left no gap in two magnets that are measured to have one of about 1 eV or more."}, "notes": ["The calculation keeps the crystal's symmetry, so it could miss a gap that needs orbitals or charges to order, or atoms to pair.", "Spin–orbit coupling, which is left out, can open a gap in a partly filled 4d or 5d shell.", "An atomic sphere holds only a third to three quarters of a 4d or 5d ion's spin.", "The remaining notes are on the crystal's structure and ground state.", "r²SCAN+rVV10 can give a metal moments that are too large, or that the real one lacks, and can choose the wrong order."], "caution": "Some of these results are doubtful; see the notes after them.", "structure": {"cell": {"a": 3.355, "c": 76.315}, "sites": [["Ag", "3a", 0, 0, 0], ["Nb", "3a", 0, 0, 0.0449], ["Nb", "3a", 0, 0, 0.1231], ["Nb", "3a", 0, 0, 0.5369], ["Nb", "3a", 0, 0, 0.6147], ["S", "3a", 0, 0, 0.1831], ["S", "3a", 0, 0, 0.2239], ["S", "3a", 0, 0, 0.4361], ["S", "3a", 0, 0, 0.4768], ["S", "3a", 0, 0, 0.6908], ["S", "3a", 0, 0, 0.7314], ["S", "3a", 0, 0, 0.9283], ["S", "3a", 0, 0, 0.9685]], "relaxed_in": "r²SCAN+rVV10", "starting_structure": "a calculated one from the Materials Project"}, "values": {"band_gap_eV": 0.0, "sizes_of_the_largest_moments_within_atomic_spheres_μB": {"Nb": 0.54}}, "ground_state": {"method": "r²SCAN+rVV10", "program": "dft", "energy_above_hull_meV_per_atom": 8, "band_gap_eV": 0.0, "magnetic_order": "ferromagnetic", "kind_of_order_is_decided_in_this_method": false}, "notes_on_the_results": {"notes": ["Neither spin has a gap at the Fermi level in HSE06.", "HSE06's run for the gap ends with other moments than the ground state's: the net moment per formula unit goes from 1.87 to 2.17 μB.", "The remaining notes are on the crystal's structure and ground state.", "The crystal's relaxation moved far from the starting structure.", "Another structure of this formula, one built by analogy with a form of AgTa₄S₈, in space group P-1, lies 8 meV per atom below the crystal.", "The magnetic order is undecided, since the lowest states are too close to rank with confidence."]}, "run_times": {"this_property": ["HSE06 single point with band energies, 2 runs (13 atoms, 64 k-points, bands at 5 k-points, spin-polarised): 4.2 to 12 min each on 16 vCPUs (Intel Xeon).", "PBEsol+U single point, 6 runs (13 atoms, 25 k-points, spin-polarised): 7 to 24 s each on 4 vCPUs, summing to 92 s.", "PBEsol+U search for the lowest filling of the orbitals (13 atoms, 25 k-points, spin-polarised, light settings): 48 s on 4 vCPUs (Intel Xeon Platinum 8259CL).", "HSE06 single point with band energies, with its SCF unconverged (13 atoms, 64 k-points, bands at 5 k-points, spin-polarised): 51 s on 16 vCPUs (Intel Xeon).", "Together these used 4.7 vCPU-hours."]}}